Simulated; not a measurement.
{"formula": "Yb2Ru2O7", "space_group": "Fd-3m", "property": "surface energy and work function", "of": {"face": "(1 0 0)", "termination": "half a plane of Yb2Ru2, with O at 0.86 Å beneath it as cut"}, "method": {"name": "r²SCAN on a slab", "program": "dft", "known_error": "In our r²SCAN tests on four faces of Fe and Ni, work functions were 0.25 to 1.0 eV too low, and Fe's mean surface energy matched measurement; other magnets' are untested."}, "notes": ["Its f electrons can settle in other orbitals than the crystal's, which isn't checked directly. In our tests that moved a metal's surface energy by about 0.1 J/m², and made an oxide's far too high.", "The surface stress is rough: in our test on one face of a metal, it went from 0.8 to 1.9 N/m with the mesh and the thickness.", "The moments are sizes, for each element's outermost atoms, however deep those lie. Each is within a sphere whose radius is about 0.4 of its atom's shortest bond, so a change in that bond at the face changes the value by that alone.", "The cut leaves half of one plane on each side, and a face that ends in a whole plane can have very different values.", "The cut breaks 15.7 Yb–O (2.18 to 2.44 Å) and 11.8 Ru–O (1.98 to 1.99 Å) bonds per nm², for the two new faces together.", "The slab is bare and stoichiometric. A learned potential (PET-OMat) chose its cut and starting positions, from which r²SCAN relaxed it. A reconstruction may have been missed, and no other thickness was tried.", "The values leave out spin–orbit coupling.", "The remaining notes are on the crystal's structure and ground state.", "r²SCAN binds trivalent Yb too weakly, by about 0.6 eV for each Yb atom beyond its usual error, and divalent YbCl₂ by 0.4, in our tests against measurement. It also puts Yb's filled 4f levels too high, which narrows the gap of a compound of divalent Yb or closes it.", "The magnetic orders were compared without spin–orbit coupling, which is strong on Ru, and can change which is lowest.", "r²SCAN can give a metal moments that are too large, or that the real one lacks, and can choose the wrong order."], "caution": "Some of these results are doubtful; see the notes after them.", "values": {"surface_energy_J_per_m2": 2.11, "work_function_eV": 3.54, "tensile_surface_stress_averaged_over_directions_N_per_m": -1.4, "outer_atoms_move_out_from_slab_middle_A": {"Yb": -0.42, "Ru": -0.91}, "moment_within_spheres_of_topmost_atoms_μB": {"Yb": 0.62, "Ru": 0.36}, "their_moment_within_spheres_in_the_crystal_μB": {"Yb": 0.82, "Ru": 1.23}}, "structure": {"origin_choice": 2, "cell": {"a": 10.084}, "sites": [["Yb", "16c", 0, 0, 0], ["Ru", "16d", 0.5, 0.5, 0.5], ["O", "8a", 0.125, 0.125, 0.125], ["O", "48f", 0.4139, 0.125, 0.125]], "relaxed_in": "r²SCAN", "starting_structure": "a calculated one from the Materials Project", "slab": {"atoms": 66, "thickness_A": 15.1, "surface_cell": {"a": 7.13, "b": 7.13, "gamma": 90.1}}}, "ground_state": {"method": "r²SCAN", "program": "dft", "energy_above_hull_meV_per_atom": 0, "magnetic_order": "antiferromagnetic", "kind_of_order_is_decided_in_this_method": false}, "notes_on_the_results": {"notes": ["The slab was started in the crystal's magnetic order, and no other was tried, but the spins of some Ru atoms near a face turned over.", "The remaining notes are on the crystal's structure and ground state.", "The magnetic order is undecided, since the lowest states are too close to rank with confidence.", "The magnetic order is in doubt, since the runs that ranked the orders may have filled the orbitals differently.", "In its magnetic order, a distortion shifts atoms by up to 0.02 Å, which is averaged out in the structure that is given.", "With an open 4f shell on Yb, the crystal may really have a gap: in our tests r²SCAN left none in NaYbS₂, to which HSE06 gave 2.2 eV."]}, "run_times": {"this_property": ["The learned potential PET-OMat, first guess at the structure, which DFT may not use (22 atoms): 8 s on 4 vCPUs (AMD EPYC).", "The learned potential PET-OMat, screening and relaxations of candidate slabs, 4 runs: from 82 s (at most 96 atoms, 1 face) to 3.9 min (at most 96 atoms, 4 faces) on 16 vCPUs, summing to 9.7 min.", "r²SCAN relaxation in a fixed cell, 4 runs (spin-polarised, cell with vacuum): from 2.2 min (44 atoms, 36 k-points, 6 steps) to 22 min (66 atoms, 24 k-points, 14 steps) on 16 vCPUs (AMD EPYC), summing to 44 min.", "r²SCAN single point, 7 runs (spin-polarised): from 72 s (22 atoms, 832 k-points) to 8.3 min (66 atoms, 48 k-points, cell with vacuum) on 16 vCPUs, summing to 33 min.", "Together these used 23 vCPU-hours.", "These runs were for 4 cuts of its faces together."]}}